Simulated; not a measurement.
{"material": "Bi(0001) on BP(110) (zinc blende structure)", "family": "metal films on covalent crystals", "design": {"metal": "Bi(0001)", "substrate": "BP(110)"}, "interface": "Bi(0001) on BP(110) (zinc blende structure)", "metal_structure": "α-arsenic", "model": "A clean film on a clean face, at 0 K. It is strained to a common cell with at least six of its atoms to a layer, and never to a smaller one or a multiple of that, even where the two lattices match, so it usually meets the face at many different sites. The work of adhesion is the work to part them, or twice the metal's surface energy if that is less. The contact angle follows from it by the Young–Dupré equation.", "method": "r²SCAN+rVV10 with PAW at 450 eV, in the DFT code. The learned potential PET-MAD searched for the face's reconstruction and the film's placing, and DFT relaxed the lowest that it found, with the ceramic's lower half held and the film's outer layers rigid. There is no dipole correction. Each material's crystal and surface energy, and an insulator's band edges, were calculated once beforehand, and aren't among this design's timed runs.", "check_against_measurements": {"summary": "This method failed its check. The work of adhesion was compared with published wetting, mostly read at second hand. Nearly all is of liquid drops, whose works were divided by 0.78, the median ratio of the liquids' measured tensions to the calculated surface energies. On 27 pairs, changes were 0.65 J/m² off, where 0.45 was allowed and predicting none gives 0.61, and the values were 0.7 J/m² too high on average, perhaps because the measured faces were oxidised. Changes of metal on one crystal were 0.44 off, against 0.70, and changes of crystal 0.92, against 0.36. The angle was not scored, and the height and the barrier are unchecked. Only six of the listed crystals were compared, and no film of Sb, Bi or a compound.", "properties": {}}, "warnings": ["There is no spin–orbit coupling, which weakens the bonds of metallic bismuth, and lowers the conduction edge of a compound of lead or bismuth."], "caution": "Some of these results are doubtful; see the notes after them.", "work_of_adhesion_J_per_m2": 0.62, "work_to_part_J_per_m2": 0.62, "work_to_part_before_sides_relax_J_per_m2": 2.04, "work_to_part_by_PET_MAD_J_per_m2": 0.32, "given_back_as_sides_relax_J_per_m2": {"film": 0.77, "ceramic": 0.65}, "contact_angle_degrees": 11, "metal_surface_energy_J_per_m2": 0.31, "ceramic_surface_energy_mean_of_both_faces_J_per_m2": 2.31, "first_layer_above_highest_ceramic_atom_angstrom": 1.83, "first_layer_to_nearest_ceramic_atom": {"Bi–B": {"least_angstrom": 2.48, "mean_angstrom": 2.54, "film_atoms": 6, "film_atoms_near_the_least": 6, "near_means_within_angstrom": 0.35}, "Bi–P": {"least_angstrom": 2.76, "mean_angstrom": 2.92, "film_atoms": 6, "film_atoms_near_the_least": 5, "near_means_within_angstrom": 0.35}}, "in_the_top_angstrom_of_a_cell_of_the_bare_face": "1 P and 1 B", "area_angstrom2": 101.6, "film_principal_strains": [0.0021, -0.0454], "angle_as_laid_between_film_shortest_in_plane_bond_and_face_shortest_repeat_degrees": 31.2, "k_mesh": [6, 1, 1], "electron_barrier_with_HSE06_edges_eV": 1.38, "ceramic_HSE06_gap_on_its_mesh_eV": 1.99, "barrier_range_over_the_middle_atoms_eV": 0.21, "barrier_definition": "The bulk's HSE06 conduction edge, lined up on the electrostatic potential at the slab's middle atoms, less the slab's r²SCAN+rVV10 Fermi level. The range is the span of those atoms' line-ups. That span is between single sites of a thin, relaxed slab, and isn't the mean's error. In 173 test designs the innermost atoms alone moved the mean by at most about 0.25 eV.", "bulk_HSE06_and_r2SCAN_edges_seconds_on_16_CPUs": 7, "crystals": ["Bi is indexed in R-3m, with a = 4.521 Å, c = 12.034 Å, as DFT relaxed it. It started from the Crystallography Open Database's entry 9009658, which PET-MAD relaxed first."], "structure_relaxed_by_PET_MAD": {"cell_angstrom": [[0.0, 4.53, 0.0], [-22.422, 0.0, 0.0], [0.0, 0.0, 31.524]], "elements": ["B", "B", "B", "B", "B", "B", "B", "P", "P", "P", "P", "P", "P", "P", "B", "B", "B", "B", "B", "B", "B", "P", "P", "P", "P", "P", "P", "P", "B", "B", "B", "B", "B", "B", "B", "P", "P", "P", "P", "P", "P", "P", "B", "B", "B", "B", "B", "B", "B", "P", "P", "P", "P", "P", "P", "P", "B", "B", "B", "B", "B", "B", "B", "P", "P", "P", "P", "P", "P", "P", "B", "B", "B", "B", "B", "B", "B", "P", "P", "P", "P", "P", "P", "P", "Bi", "Bi", "Bi", "Bi", "Bi", "Bi", "Bi", "Bi", "Bi", "Bi", "Bi", "Bi", "Bi", "Bi", "Bi", "Bi", "Bi", "Bi", "Bi", "Bi", "Bi", "Bi", "Bi", "Bi", "Bi", "Bi", "Bi", "Bi", "Bi", "Bi", "Bi", "Bi", "Bi", "Bi", "Bi", "Bi"], "positions_angstrom": [[-17.617, 2.015, 5.973], [-14.414, 2.015, 5.973], [-11.211, 2.015, 5.973], [-8.008, 2.015, 5.973], [-4.804, 2.015, 5.973], [-1.601, 2.015, 5.973], [-20.82, 2.015, 5.973], [-19.219, 1.071, 5.5], [-16.016, 1.071, 5.5], [-12.812, 1.071, 5.5], [-9.609, 1.071, 5.5], [-6.406, 1.071, 5.5], [-3.203, 1.071, 5.5], [-22.422, 1.071, 5.5], [-19.219, 4.529, 7.23], [-16.016, 4.529, 7.23], [-12.813, 4.529, 7.23], [-9.61, 4.529, 7.23], [-6.406, 4.529, 7.23], [-3.203, 4.529, 7.23], [0.0, 4.529, 7.23], [-17.617, 3.426, 7.231], [-14.414, 3.426, 7.231], [-11.211, 3.426, 7.231], [-8.008, 3.426, 7.231], [-4.805, 3.426, 7.231], [-1.601, 3.426, 7.231], [-20.82, 3.426, 7.231], [-17.618, 2.265, 8.842], [-14.414, 2.265, 8.842], [-11.211, 2.265, 8.842], [-8.008, 2.265, 8.842], [-4.805, 2.265, 8.842], [-1.602, 2.265, 8.842], [-20.821, 2.265, 8.842], [-19.219, 1.132, 8.842], [-16.016, 1.132, 8.842], [-12.813, 1.132, 8.842], [-9.61, 1.132, 8.842], [-6.406, 1.132, 8.842], [-3.203, 1.132, 8.842], [0.0, 1.132, 8.842], [-19.221, 0.013, 10.446], [-16.021, 0.012, 10.444], [-12.808, 0.002, 10.447], [-9.62, -0.012, 10.437], [-6.402, -0.017, 10.435], [-3.206, -0.01, 10.448], [0.001, 0.007, 10.466], [-17.62, 3.413, 10.441], [-14.418, 3.406, 10.441], [-11.213, 3.388, 10.462], [-8.012, 3.389, 10.427], [-4.807, 3.383, 10.459], [-1.595, 3.387, 10.461], [-20.826, 3.406, 10.453], [-17.623, 2.306, 12.056], [-14.427, 2.263, 12.029], [-11.194, 2.266, 12.103], [-8.016, 2.204, 11.973], [-4.827, 2.248, 12.088], [-1.595, 2.239, 12.068], [-20.815, 2.283, 12.068], [-19.217, 1.174, 12.037], [-16.031, 1.157, 12.053], [-12.815, 1.164, 12.069], [-9.614, 1.105, 12.054], [-6.415, 1.104, 12.055], [-3.208, 1.146, 12.07], [0.016, 1.124, 12.118], [-19.216, 4.594, 13.602], [-15.999, 4.504, 13.584], [-12.828, 4.375, 13.43], [-9.538, 4.474, 13.604], [-6.483, 4.419, 13.552], [-3.19, 4.329, 13.403], [-0.026, 4.418, 13.653], [-17.638, 3.473, 13.665], [-14.431, 3.371, 13.66], [-11.194, 3.45, 13.763], [-8.022, 3.28, 13.567], [-4.832, 3.425, 13.738], [-1.621, 3.322, 13.728], [-20.762, 3.417, 13.699], [-30.562, 5.655, 15.377], [-26.909, 1.923, 16.061], [-22.76, 5.393, 15.995], [-19.208, 1.774, 15.477], [-15.192, 5.805, 15.596], [-34.106, 2.027, 16.09], [-31.503, 3.241, 17.536], [-28.389, 3.918, 17.798], [-24.373, 3.141, 17.38], [-20.487, 4.497, 17.783], [-16.36, 3.451, 17.417], [-35.772, 4.005, 17.796], [-32.74, 4.292, 20.4], [-29.003, 2.027, 20.4], [-25.266, 4.292, 20.4], [-21.528, 2.027, 20.4], [-17.791, 4.292, 20.4], [-14.054, 2.027, 20.4], [-30.248, 4.292, 22.013], [-26.511, 2.027, 22.013], [-22.774, 4.292, 22.013], [-19.037, 2.027, 22.013], [-15.3, 4.292, 22.013], [-33.985, 2.027, 22.013], [-31.494, 2.027, 24.411], [-27.757, 4.292, 24.411], [-24.02, 2.027, 24.411], [-20.283, 4.292, 24.411], [-16.546, 2.027, 24.411], [-35.231, 4.292, 24.411], [-32.74, 4.292, 26.024], [-29.003, 2.027, 26.024], [-25.266, 4.292, 26.024], [-21.528, 2.027, 26.024], [-17.791, 4.292, 26.024], [-14.054, 2.027, 26.024]]}, "structure_relaxed_by_DFT": {"cell_angstrom": [[0.0, 4.53, 0.0], [-22.422, 0.0, 0.0], [0.0, 0.0, 31.524]], "elements": ["B", "B", "B", "B", "B", "B", "B", "P", "P", "P", "P", "P", "P", "P", "B", "B", "B", "B", "B", "B", "B", "P", "P", "P", "P", "P", "P", "P", "B", "B", "B", "B", "B", "B", "B", "P", "P", "P", "P", "P", "P", "P", "B", "B", "B", "B", "B", "B", "B", "P", "P", "P", "P", "P", "P", "P", "B", "B", "B", "B", "B", "B", "B", "P", "P", "P", "P", "P", "P", "P", "B", "B", "B", "B", "B", "B", "B", "P", "P", "P", "P", "P", "P", "P", "Bi", "Bi", "Bi", "Bi", "Bi", "Bi", "Bi", "Bi", "Bi", "Bi", "Bi", "Bi", "Bi", "Bi", "Bi", "Bi", "Bi", "Bi", "Bi", "Bi", "Bi", "Bi", "Bi", "Bi", "Bi", "Bi", "Bi", "Bi", "Bi", "Bi", "Bi", "Bi", "Bi", "Bi", "Bi", "Bi"], "positions_angstrom": [[-17.617, 2.015, 5.973], [-14.414, 2.015, 5.973], [-11.211, 2.015, 5.973], [-8.008, 2.015, 5.973], [-4.804, 2.015, 5.973], [-1.601, 2.015, 5.973], [-20.82, 2.015, 5.973], [-19.219, 1.071, 5.5], [-16.016, 1.071, 5.5], [-12.812, 1.071, 5.5], [-9.609, 1.071, 5.5], [-6.406, 1.071, 5.5], [-3.203, 1.071, 5.5], [-22.422, 1.071, 5.5], [-19.219, 4.529, 7.23], [-16.016, 4.529, 7.23], [-12.813, 4.529, 7.23], [-9.61, 4.529, 7.23], [-6.406, 4.529, 7.23], [-3.203, 4.529, 7.23], [0.0, 4.529, 7.23], [-17.617, 3.426, 7.231], [-14.414, 3.426, 7.231], [-11.211, 3.426, 7.231], [-8.008, 3.426, 7.231], [-4.805, 3.426, 7.231], [-1.601, 3.426, 7.231], [-20.82, 3.426, 7.231], [-17.618, 2.265, 8.842], [-14.414, 2.265, 8.842], [-11.211, 2.265, 8.842], [-8.008, 2.265, 8.842], [-4.805, 2.265, 8.842], [-1.602, 2.265, 8.842], [-20.821, 2.265, 8.842], [-19.219, 1.132, 8.842], [-16.016, 1.132, 8.842], [-12.813, 1.132, 8.842], [-9.61, 1.132, 8.842], [-6.406, 1.132, 8.842], [-3.203, 1.132, 8.842], [0.0, 1.132, 8.842], [-19.224, 0.016, 10.446], [-16.012, 0.007, 10.446], [-12.807, -0.002, 10.456], [-9.614, -0.027, 10.433], [-6.399, -0.019, 10.434], [-3.209, 0.008, 10.449], [-0.005, 0.021, 10.458], [-17.617, 3.417, 10.44], [-14.41, 3.4, 10.454], [-11.211, 3.384, 10.45], [-8.004, 3.383, 10.425], [-4.806, 3.394, 10.447], [-1.605, 3.413, 10.454], [-20.827, 3.418, 10.455], [-17.62, 2.288, 12.032], [-14.398, 2.261, 12.057], [-11.192, 2.241, 12.052], [-8.003, 2.177, 11.958], [-4.821, 2.265, 12.057], [-1.623, 2.295, 12.064], [-20.819, 2.3, 12.067], [-19.226, 1.174, 12.041], [-16.018, 1.158, 12.056], [-12.8, 1.127, 12.079], [-9.609, 1.089, 12.044], [-6.392, 1.086, 12.056], [-3.216, 1.157, 12.051], [-0.01, 1.175, 12.078], [-19.207, 4.594, 13.61], [-15.992, 4.46, 13.554], [-12.773, 4.479, 13.623], [-9.552, 4.404, 13.566], [-6.466, 4.412, 13.61], [-3.24, 4.558, 13.615], [-0.01, 4.457, 13.564], [-17.654, 3.449, 13.638], [-14.395, 3.386, 13.688], [-11.191, 3.353, 13.696], [-8.008, 3.272, 13.534], [-4.79, 3.393, 13.698], [-1.65, 3.424, 13.705], [-20.795, 3.438, 13.706], [-30.395, 5.646, 15.303], [-25.957, 1.649, 15.522], [-22.208, 5.786, 15.646], [-18.606, 1.651, 15.509], [-15.372, 5.824, 15.582], [-34.296, 1.263, 15.658], [-30.363, 3.3, 17.527], [-27.512, 4.195, 17.66], [-23.368, 3.492, 17.412], [-20.357, 4.108, 17.6], [-15.844, 3.503, 17.579], [-35.212, 3.401, 17.692], [-32.67, 3.669, 20.246], [-28.933, 1.404, 20.246], [-25.196, 3.669, 20.246], [-21.459, 1.404, 20.246], [-17.722, 3.669, 20.246], [-13.984, 1.404, 20.246], [-30.178, 3.669, 21.859], [-26.441, 1.404, 21.859], [-22.704, 3.669, 21.859], [-18.967, 1.404, 21.859], [-15.23, 3.669, 21.859], [-33.915, 1.404, 21.859], [-31.424, 1.404, 24.258], [-27.687, 3.669, 24.258], [-23.95, 1.404, 24.258], [-20.213, 3.669, 24.258], [-16.476, 1.404, 24.258], [-35.161, 3.669, 24.258], [-32.67, 3.669, 25.87], [-28.933, 1.404, 25.87], [-25.196, 3.669, 25.87], [-21.459, 1.404, 25.87], [-17.722, 3.669, 25.87], [-13.984, 1.404, 25.87]]}, "notes_on_the_results": {"warnings": ["The first layer's atoms have moved sideways against one another by 1.1 Å in rms, so that layer has turned or rearranged under the rest of the film, and the results are for that structure. In PET-MAD this placing takes 0.32 J/m² to part, against a median of 0.32 for all 16.", "Relaxed from where they part, the two sides would give 0.73 J/m². The work to part is less, since a side lies lower when it's relaxed as it was first made."]}, "run_times": ["search of a film's placings with PET-MAD (120 atoms): 111 s on 16 vCPUs (AMD EPYC).", "r²SCAN+rVV10 relaxation of a slab, 5 runs (36 to 120 atoms): 52 to 1,202 s each on 16 vCPUs (AMD EPYC, Intel Xeon).", "r²SCAN+rVV10 levels of a slab (120 atoms): 98 s on 16 vCPUs (Intel Xeon)."]}